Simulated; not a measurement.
{"material": "amorphous W₃₈Mo₃₆B₂₆", "family": "amorphous metals", "design": {"base": "Mo", "second": "B", "second_percent": 26, "third": "W", "third_percent": 38, "fourth": null, "fourth_percent": 0}, "nominal_atomic_percent": {"B": 26.0, "Mo": 36.0, "W": 38.0}, "method": "One cell of this glass, which learned potentials quenched from the melt and DFT then relaxed. One cell's values scatter about the glass's. So fast a quench leaves more disorder than a real glass has, and the composition may really crystallise or unmix. VASP then calculated the cells in r²SCAN at one k-point, without spin. A cell counts as relaxed if no force is over 0.15 eV/Å. For the moduli, our DFT code relaxed the atoms of this cell further, to a tolerance of 0.01 eV/Å, in r²SCAN at one k-point, at VASP's volume and with spin treated as in VASP. No atom moved by more than 0.06 Å. Our DFT code then relaxed the atoms again under each of six strains, at ±1%. A cell gives no moduli if an atom then moves by over 0.15 Å. One k-point is coarse for a metal, so a finer mesh could move the moduli either way. The moduli are Voigt's averages, an upper bound. Neighbours are counted within the mean of their solid-angle shells (but within 0.4 Å of the sum of their covalent radii for a pair of B or P with B, Si, P or Ge), and their means are over the atoms. The mean bond length averages each kind of bond's median. The formation energy is from the elements' crystals and molecules, whose runs had their own cutoff and k-meshes, with no correction.", "check_against_measurements": {"summary": "Against measurements on amorphous metals, this method's mean error, and its root-mean-square error in a change, were: density 3% high and 9% (31 cases); Young's modulus 9% low and 17% (58 cases, and 2 with no value). Over amorphous materials of all sorts, they were 1% high and 2% for 50 bond lengths, and 1% high and 13% for 53 coordination numbers. No formation energy or thermal conductivity was compared. Magnetisations were compared almost only for alloys rich in Fe, Co and Ni. The spins start parallel, so a dilute alloy can keep a moment here and really be no ferromagnet, as Co₄₅Y₅₅ did, with 0.12 T. Moduli for which DFT relaxed the atoms under strain, as here, weren't compared with measurements. In those that were, a learned potential proposed how the atoms shift, which relaxes them less fully, and so gives stiffer values. So this record's method is probably further below measured moduli, on average, than that comparison shows.", "properties": {"density": {"bar": "missed, with an error in a change of 9%, against a bar of 5.5% and 80% for predicting no change", "least_change_taken_as_resolved": "10%"}, "Young's modulus": {"bar": "unchecked", "least_change_taken_as_resolved": "22%"}}}, "atoms_in_the_cell": {"B": 26, "Mo": 36, "W": 38}, "density_g_per_cm3": 13.162, "youngs_modulus_gpa": 222.167, "mean_coordination": 12.0, "mean_bond_length_angstrom": 2.689, "formation_energy_ev_per_atom": 0.085, "bulk_modulus_gpa": 275.769, "shear_modulus_gpa": 81.337, "failures": [], "structure_from_the_learned_potential": {"cubic_cell_side_angstrom": 11.074, "positions_angstrom": {"B": [[10.855, 9.011, 8.31], [10.997, 4.314, 0.383], [5.515, 6.805, 9.71], [2.683, 5.893, 8.249], [3.733, 8.42, 6.024], [2.631, 6.789, 1.7], [4.02, 3.376, 9.178], [4.133, 9.752, 7.277], [4.419, 8.233, 10.312], [9.535, 5.408, 0.162], [5.072, 0.01, 8.02], [4.204, 8.074, 1.809], [8.851, 1.344, 6.717], [6.644, 6.238, 3.71], [9.739, 9.309, 5.082], [8.442, 6.011, 3.607], [7.406, 9.25, 11.024], [6.394, 0.56, 1.529], [9.021, 6.542, 6.878], [8.509, 5.243, 7.971], [7.786, 7.957, 9.795], [3.564, 0.359, 7.229], [4.6, 1.014, 1.491], [7.675, 7.434, 2.696], [1.204, 10.182, 2.129], [4.975, 4.144, 6.017]], "Mo": [[6.131, 7.442, 0.693], [9.211, 9.81, 9.769], [1.889, 4.533, 1.709], [11.005, 2.527, 2.251], [0.454, 2.483, 7.759], [7.988, 7.674, 5.057], [7.434, 3.183, 8.666], [1.149, 6.491, 3.461], [0.905, 3.607, 4.769], [5.551, 4.442, 10.69], [1.627, 0.96, 6.19], [10.275, 10.655, 3.293], [5.072, 5.098, 8.113], [10.222, 0.523, 0.678], [10.86, 7.83, 6.349], [2.342, 0.644, 0.678], [6.116, 9.391, 9.188], [8.871, 7.487, 0.69], [8.579, 8.913, 7.372], [10.37, 10.749, 6.875], [5.21, 9.966, 0.693], [2.679, 1.638, 8.883], [1.905, 9.518, 7.229], [4.668, 5.79, 2.323], [0.397, 5.333, 7.498], [3.464, 6.239, 10.717], [3.729, 10.475, 5.14], [0.562, 6.56, 0.429], [6.925, 7.027, 7.79], [6.198, 2.785, 1.543], [4.144, 7.642, 8.072], [7.087, 2.229, 5.589], [5.156, 1.266, 10.129], [5.144, 6.553, 5.45], [9.498, 1.501, 9.089], [0.616, 2.314, 10.676]], "W": [[10.097, 1.69, 4.92], [3.42, 10.241, 2.606], [1.77, 4.431, 9.709], [1.532, 0.911, 3.555], [5.819, 8.645, 3.482], [1.16, 9.311, 4.525], [10.155, 5.627, 5.063], [8.896, 3.139, 0.513], [8.675, 3.621, 3.721], [10.913, 9.13, 0.714], [7.826, 9.736, 2.073], [9.985, 7.919, 3.211], [7.456, 5.222, 1.713], [7.305, 0.341, 7.909], [9.378, 3.581, 6.651], [9.819, 7.042, 9.06], [0.694, 10.805, 9.414], [3.418, 10.104, 9.451], [8.006, 10.8, 5.13], [10.037, 4.202, 9.365], [2.417, 8.795, 0.496], [5.178, 2.226, 7.518], [7.632, 0.695, 10.816], [10.196, 5.205, 2.321], [3.947, 2.145, 5.258], [3.259, 7.759, 3.805], [2.786, 3.871, 7.083], [5.814, 3.893, 3.888], [8.262, 1.266, 2.65], [3.228, 4.818, 4.458], [3.546, 3.017, 0.273], [7.349, 5.076, 5.917], [1.411, 7.626, 9.11], [7.602, 5.616, 9.995], [2.186, 6.724, 6.15], [5.999, 9.253, 6.208], [5.703, 0.496, 3.616], [3.523, 2.529, 2.812]]}}, "structure_relaxed_by_dft": {"cubic_cell_side_angstrom": 11.059, "positions_angstrom": {"B": [[10.821, 8.983, 8.314], [11.007, 4.222, 0.401], [5.519, 6.838, 9.666], [2.712, 5.879, 8.214], [3.704, 8.447, 5.975], [2.47, 6.632, 1.548], [3.981, 3.349, 9.142], [4.124, 9.757, 7.226], [4.396, 8.214, 10.283], [9.472, 5.402, 0.161], [5.033, 0.052, 8.015], [4.369, 8.254, 1.895], [8.843, 1.406, 6.77], [6.593, 6.287, 3.697], [9.743, 9.317, 5.114], [8.417, 6.019, 3.629], [7.365, 9.201, 11.001], [6.37, 0.57, 1.524], [9.052, 6.482, 6.877], [8.448, 5.237, 7.977], [7.74, 7.916, 9.79], [3.563, 0.382, 7.134], [4.623, 0.983, 1.477], [7.664, 7.431, 2.714], [1.194, 10.197, 2.22], [5.001, 4.141, 5.992]], "Mo": [[6.088, 7.411, 0.656], [9.198, 9.794, 9.802], [1.893, 4.474, 1.697], [10.966, 2.516, 2.246], [0.45, 2.465, 7.775], [8.004, 7.677, 5.1], [7.457, 3.18, 8.611], [1.153, 6.512, 3.371], [0.975, 3.638, 4.737], [5.434, 4.438, 10.667], [1.623, 1.001, 6.176], [10.231, 10.682, 3.357], [5.021, 5.12, 8.074], [10.141, 0.53, 0.716], [10.841, 7.838, 6.363], [2.286, 0.614, 0.742], [6.092, 9.387, 9.159], [8.844, 7.486, 0.688], [8.6, 8.916, 7.383], [10.391, 10.781, 6.95], [5.222, 9.968, 0.643], [2.686, 1.557, 8.84], [1.89, 9.56, 7.217], [4.606, 5.917, 2.295], [0.439, 5.337, 7.492], [3.421, 6.222, 10.582], [3.726, 10.475, 5.085], [0.536, 6.458, 0.283], [6.923, 7.017, 7.752], [6.201, 2.772, 1.475], [4.137, 7.653, 8.024], [7.081, 2.256, 5.597], [5.169, 1.273, 10.108], [5.106, 6.53, 5.458], [9.496, 1.505, 9.101], [0.632, 2.247, 10.63]], "W": [[10.081, 1.724, 4.939], [3.43, 10.266, 2.603], [1.813, 4.352, 9.652], [1.531, 0.941, 3.597], [5.848, 8.658, 3.55], [1.144, 9.259, 4.513], [10.186, 5.606, 5.032], [8.874, 3.114, 0.508], [8.677, 3.626, 3.69], [10.931, 9.135, 0.829], [7.8, 9.75, 2.037], [9.912, 7.912, 3.269], [7.423, 5.219, 1.678], [7.3, 0.316, 7.929], [9.392, 3.643, 6.626], [9.793, 6.985, 9.094], [0.735, 10.514, 9.637], [3.406, 10.087, 9.446], [8.026, 10.802, 5.196], [10.047, 4.226, 9.362], [2.453, 8.677, 0.586], [5.22, 2.269, 7.544], [7.612, 0.672, 10.805], [10.162, 5.222, 2.277], [4.008, 2.146, 5.237], [3.25, 7.789, 3.747], [2.821, 3.854, 7.071], [5.802, 3.942, 3.834], [8.233, 1.266, 2.696], [3.282, 4.81, 4.401], [3.477, 2.895, 0.257], [7.339, 5.075, 5.839], [1.411, 7.597, 9.05], [7.543, 5.576, 9.998], [2.189, 6.718, 6.099], [6.011, 9.268, 6.199], [5.735, 0.507, 3.669], [3.567, 2.454, 2.805]]}}, "run_times": ["tight r²SCAN relaxation in our DFT code, 6 runs (100 atoms): 22 to 42 s each on 16 vCPUs (AMD EPYC).", "r²SCAN relaxations in our DFT code at a strain of each sign, 23 runs (100 atoms): 51 to 137 s each on 16 vCPUs (AMD EPYC, Intel Xeon)."]}